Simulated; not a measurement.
{"formula": "CoNi2RhIr", "space_group": "P2_1/m", "property": "relaxed structure and formation energy", "method": {"name": "r²SCAN", "program": "dft", "known_error": "On magnetic metals in our tests, it missed measured formation enthalpies by 0.08 eV per atom and volumes by 2% on average. Its competing phases and elements may have used any of our builds. Put on one zero, their energies agreed within 0.13 meV per atom in nine of ten, but about one magnetic run in fifty ended in another state."}, "notes": ["A learned potential took the relaxation's first steps, and DFT finished it. No distortion of lower symmetry was looked for, except any that an order of spins or orbitals brings, so the crystal may be unstable against one.", "The values with spin–orbit coupling rest on a further run, with no atom moved and the spins started along c. All the others leave it out.", "The hull is built from a list of measured and predicted phases of these elements, in the same method. Most of those were relaxed by a learned potential and then loosely by DFT, which in a few left the potential's cell as it was.", "In our tests the cohesive energies of 22 transition metals missed by 0.4 eV per atom on average, and a compound carries its elements' errors in proportion.", "The states at the Fermi level are averaged over about 0.1 eV.", "A label such as Ni1 counts that element's sites, in the structure's order.", "Our list of phases has no other structure of this formula, so none was compared.", "r²SCAN puts the magnetic metals Cr, Fe and Co too low in energy beside many of their compounds, so one that has been made can seem unstable, most of all where that element is among its competing phases. In our tests, the formation energies of CoSb, Co₂P, Zr₂Co, HfCo₂, FeGe, FeSi and Cr₃Si lay about 0.1 to 0.2 eV per atom above measured ones, but those of Pt's alloys with Cr or Fe (CrPt₃, FePt, FePt₃ and Fe₃Pt) lay about as far below.", "r²SCAN can give a metal moments that are too large, or that the real one lacks, and can choose the wrong order."], "values": {"formation_energy_eV_per_atom": 0.022, "energy_above_hull_meV_per_atom": 43, "cohesive_energy_eV_per_atom": 5.3, "band_gap_eV": 0.0, "states_at_fermi_level_per_eV_per_atom": 1.05, "unenhanced_sommerfeld_coefficient_mJ_per_K2_per_mol_of_atoms": 2.48, "density_g_per_cm3": 12.83, "volume_Å3_per_atom": 12.2, "magnetic_order": "ferromagnetic", "kind_of_order_is_decided_in_this_method": true, "net_moment_μB_per_formula_unit": 4.7, "formation_energy_with_spin_orbit_eV_per_atom": 0.017, "band_gap_with_spin_orbit_eV": 0.0, "states_at_fermi_level_with_spin_orbit_per_eV_per_atom": 1.07, "dimensions_of_bonding": 3, "is_polar": false, "nearest_neighbours_Å": {"Co–Ni": 2.46, "Ni–Rh": 2.47, "Ni–Ir": 2.56}, "neighbours": {"Co": "6 Ni at 2.46 to 2.62 Å, 2 Co at 2.48 Å, 3 Ir at 2.60 Å and 1 Rh at 2.60 Å [cuboctahedron]", "Ni1": "3 Co (1 at 2.46 and 2 at 2.61 Å), 3 Ni (2 at 2.50 and 1 at 2.59 Å), 3 Ir (1 at 2.58 and 2 at 2.62 Å) and 3 Rh (2 at 2.63 and 1 at 2.67 Å) [cuboctahedron]", "Ni2": "3 Rh (1 at 2.47 and 2 at 2.55 Å), 3 Co (1 at 2.48 and 2 at 2.62 Å), 5 Ni (2 at 2.50, 1 at 2.59 and 2 at 2.65 Å) and 1 Ir at 2.56 Å [cuboctahedron]", "Rh": "6 Ni at 2.47 to 2.67 Å, 1 Co at 2.60 Å, 3 Ir (1 at 2.62 and 2 at 2.65 Å) and 2 Rh at 2.65 Å [cuboctahedron]", "Ir": "4 Ni (1 at 2.56, 1 at 2.58 and 2 at 2.62 Å), 3 Co at 2.60 Å, 3 Rh (1 at 2.62 and 2 at 2.65 Å) and 2 Ir at 2.62 Å [cuboctahedron]"}, "lowest_mixture_of_other_formulas": [{"formula": "CoNi", "space_group": "Pmma", "share_of_atoms": 0.371, "formation_energy_eV_per_atom": -0.024, "structure_is_from": "our own calculations"}, {"formula": "Rh2Ir", "space_group": "Immm", "share_of_atoms": 0.3, "formation_energy_eV_per_atom": -0.025, "structure_is_from": "Alexandria"}, {"formula": "NiIr", "space_group": "I4_1/amd", "share_of_atoms": 0.2, "formation_energy_eV_per_atom": -0.021, "structure_is_from": "Alexandria"}, {"formula": "CoNi8", "space_group": "I4/mmm", "share_of_atoms": 0.129, "formation_energy_eV_per_atom": -0.007, "structure_is_from": "Alexandria"}], "energy_above_that_mixture_meV_per_atom": 43}, "structure": {"cell": {"a": 5.598, "b": 3.721, "c": 5.859, "beta": 91.38}, "sites": [["Co", "2e", 0.1396, 0.25, 0.0449], ["Ni", "2e", 0.7606, 0.25, 0.2502], ["Ni", "2e", 0.9567, 0.25, 0.6551], ["Rh", "2e", 0.338, 0.25, 0.4501], ["Ir", "2e", 0.553, 0.25, 0.8521]], "relaxed_in": "r²SCAN", "before_relaxation": {"source": "a calculated one from the Alexandria database", "space_group": "P2_1/m", "cell": {"a": 5.7, "b": 3.705, "c": 5.909, "beta": 90.68}, "sites": [["Co", "2e", 0.1416, 0.25, 0.0458], ["Ni", "2e", 0.7611, 0.25, 0.2435], ["Ni", "2e", 0.9542, 0.25, 0.6587], ["Rh", "2e", 0.3401, 0.25, 0.4523], ["Ir", "2e", 0.5525, 0.25, 0.8525]]}}, "notes_on_the_results": {"notes": ["The formation energy is relative to ferromagnetic fcc Co (lower in r²SCAN than its usual form), ferromagnetic fcc Ni, fcc Rh and fcc Ir."]}, "run_times": {"relaxation_and_ground_state": ["The learned potential PET-OMat, first guess at the structure, which DFT may not use (10 atoms): 12 s on 4 vCPUs (AMD EPYC).", "r²SCAN single point, 2 runs (10 atoms): 18 s (350 k-points, light settings) and 26 s (72 k-points, spin-polarised) on 4 vCPUs (Intel Xeon).", "r²SCAN single point, 40 runs (spin-polarised): from 10 s (20 atoms, 196 k-points, light settings) to 67 s (20 atoms, 192 k-points, light settings) on 16 vCPUs, summing to 17 min.", "r²SCAN relaxation, 6 runs (spin-polarised): from 28 s to 52 s (both of those: 20 atoms, 360 k-points, 3 steps) on 16 vCPUs, summing to 4.5 min.", "r²SCAN single point (10 atoms, 350 k-points, spin-polarised, light settings): 77 s on 16 vCPUs (AMD EPYC).", "r²SCAN single point with band energies, 2 runs (10 atoms, 720 k-points, bands at 243 k-points, spin-polarised): 54 to 61 s each on 16 vCPUs (Intel Xeon).", "r²SCAN single point with density of states (10 atoms, 180 k-points, 1,440-point k-mesh for the density of states, spin-polarised): 35 s on 16 vCPUs (Intel Xeon).", "r²SCAN+SOC single point with density of states (10 atoms, 180 k-points, 1,440-point k-mesh for the density of states): 61 s on 16 vCPUs (AMD EPYC).", "Together these used 7.1 vCPU-hours."]}}